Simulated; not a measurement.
{"formula": "Ba9Y2Si6O24", "space_group": "R-3", "property": "orbital make-up of the electronic states", "method": {"name": "r²SCAN, with Löwdin's projections of the states", "program": "our DFT code", "known_error": "In our tests on 61 crystals, our DFT code and VASP agreed within 0.05 eV on a centre and 1 point on a share nine times in ten, but another choice of orbitals often changes a share by 10 to 60% of itself, and typically moves a centre by 0.1 eV, or by 0.3 for an early metal's d and 0.7 for a metal's p."}, "notes": ["Our DFT code projects the states on free atoms' orbitals, made orthogonal by Löwdin's method, and our own script averages over energy, so counts and shares are approximate.", "A shell's centre is the mean energy of the middle 80% of its filled states, over all its element's atoms, and its marks are the means around their 10% and 90% points. Its count includes its share of the bonds, so a formally empty shell has one too.", "What a shell has below the lowest energy that is counted, as in the 2s bands of N, O and F, is left out, so its count can be short.", "Energies are from the valence-band top, and states are counted down to −12 eV, or −17 for Ba 5p. A shell may have gaps between its marks, so its centre is a mean and needn't be a level. Weight in a distant band can pull a mark far out, and the centre too.", "The shares of the highest filled and the lowest empty state are means over any states that are degenerate with them. Those within 0.3 eV can differ, since a flatter band nearby can outweigh that state.", "The rest of the states lies in shells that aren't named, such as most elements' outer s, or in no orbital, as between the atoms. At the lowest empty state it is so large that the named shells are a poor description. Most metals' empty p shells aren't projected on, so their neighbours' counts and shares take in part of that weight.", "The empty d shell of Ba is projected on for the shares, and not for the counts.", "The d shells of Ba and Y are wide enough to take in part of the neighbours' states, so their weight in the filled states can be too high.", "These states are calculated without spin–orbit coupling, which would split Ba 5p.", "The remaining notes are on the crystal's structure and ground state.", "The gap in r²SCAN is typically 20 to 30% too narrow, by our tests."], "structure": {"cell": {"a": 10.039, "c": 22.222}, "sites": [["Ba", "3a", 0, 0, 0], ["Ba", "6c", 0, 0, 0.3374], ["Ba", "18f", 0.0034, 0.3061, 0.5575], ["Y", "6c", 0, 0, 0.1642], ["Si", "18f", 0.0049, 0.3531, 0.4067], ["O", "18f", 0.0032, 0.1952, 0.4254], ["O", "18f", 0.0073, 0.1823, 0.7778], ["O", "18f", 0.0069, 0.8275, 0.8987], ["O", "18f", 0.0253, 0.3974, 0.3366]], "relaxed_in": "r²SCAN", "starting_structure": "a calculated one from the Materials Project"}, "values": {"filled_shells": {"Ba 5p": {"electrons_per_atom": 5.9, "centre_eV": -10.52, "lower_mark_eV": -10.8, "upper_mark_eV": -9.6}, "Y 4d": {"electrons_per_atom": 1.3, "centre_eV": -3.17, "lower_mark_eV": -6.8, "upper_mark_eV": -1.2}, "Si 3p": {"electrons_per_atom": 0.9, "centre_eV": -3.36, "lower_mark_eV": -5.2, "upper_mark_eV": -1.8}, "O 2p": {"electrons_per_atom": 5.2, "centre_eV": -1.88, "lower_mark_eV": -4.4, "upper_mark_eV": -0.3}}, "shares_within_0.3_eV_of_the_valence_band_top_percent": {"O 2p": 94, "Ba 5d": 3, "the rest": 2}, "shares_within_0.3_eV_of_the_conduction_band_bottom_percent": {"Ba 5d": 71, "Y 4d": 10, "O 2p": 6, "Si 3p": 2, "the rest": 11}, "shares_of_the_highest_filled_state_percent": {"O 2p": 96, "Ba 5d": 2, "Si 3p": 1, "the rest": 2}, "shares_of_the_lowest_empty_state_percent": {"Ba 5d": 22, "Y 4d": 10, "Si 3p": 3, "O 2p": 1, "the rest": 64}}, "ground_state": {"method": "r²SCAN", "program": "our DFT code", "energy_above_hull_meV_per_atom": 5, "magnetic_order": "none"}, "notes_on_the_results": {"notes": ["The highest energy at which Ba 5p holds most of the states is −10.16 eV, and the next band begins 4.30 eV above that."]}, "run_times": {"this_property": ["Our DFT code, r²SCAN single point with density of states, 2 runs (41 atoms, 3×3×3 k-mesh, 7×7×7 k-mesh for the density of states): 70 to 84 s each on 16 vCPUs (AMD EPYC).", "Of these, the runs added for the analysis of the shells (methods run: r²SCAN) used 22 vCPU-minutes.", "Of these, the runs added for the analysis of the band edges (methods run: r²SCAN) used 19 vCPU-minutes.", "A calculation may also rest on runs that weren't added for it."]}}